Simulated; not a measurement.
{"fragment": "CCHCHCHCCHO", "formula": "C6H4O", "face": "Mo(111)", "about": "Part of a network of reactions for the thermal atomic layer deposition of Mo on itself. The slab was cut from the crystal at rev-vdW-DF2's lattice (a = 3.149 Å), and is 9.7 Å thick, with its lowest 50% of atoms held. In rev-vdW-DF2 its surface energy is 8% above that of the lowest face that was tried, (110). In rev-vdW-DF2's tests of this slab with Cl, CO and an adatom, a finer k-mesh than the energies' moved an energy of adsorption by up to 0.03 eV (1.5%), a wider cell (where the site was the same) by 0.010 eV (0.6%), and more held layers by 0.06 eV (3.7%), where the percentages are of those energies' mean size.", "method": "Plane-wave PAW DFT. rev-vdW-DF2 made the structures and vibrations, from starts that learned potentials proposed, and r²SCAN+rVV10, optB88-vdW and RPBE are single points on those structures. optB88-vdW is close kin to rev-vdW-DF2, so their agreement shows little, and RPBE has no dispersion, so it binds large fragments too weakly. A star marks what is adsorbed. Each fragment is alone in its cell on a clean face, where a film that grows is crowded and rough. Energies are electronic, with no zero-point energy unless they say so. The slab is Mo84, with its lowest 42 atoms held, in a cell of 1.20 nm² by 27.5 Å, with a dipole correction. Its k-mesh is 2×2 shifted for structures and 3×3 shifted for energies, which are extrapolated from a Gaussian smearing of 0.2 eV. Each energy had a search for lower electronic states. rev-vdW-DF2's also tested for a magnet, and the other methods have spin only where it found one. Free molecules and solids were relaxed in rev-vdW-DF2 too, in cells and meshes of their own, and each method has one cutoff for them and the slab. Atoms count as bonded within 1.22 times the sum of their covalent radii plus 0.1 Å, and hollows of different stacking aren't told apart. Wavenumbers are with the slab held still, so by the reduced mass the stretch of a bond to one of its atoms is too low, by up to about half where that atom is much the lighter.", "search": "The learned potential PET-MAD relaxed 112 starts, which were made by docking it at random sites. It then tried 96 changes to the lowest. Another learned potential relaxed 144 more starts. DFT relaxed 5 of the proposed structures.", "known_errors": ["Against 9 binding energies of H, O and small molecules on Ru, Rh and Ir, derived from measurements, the mean absolute error was 0.33 eV (29% of the mean size) in rev-vdW-DF2, 0.49 (43%) in r²SCAN+rVV10, 0.33 (29%) in optB88-vdW and 0.29 (25%) in RPBE. In rev-vdW-DF2, all of them were too strong. RPBE's error is mostly that of NH₃ and two alkanes, which it binds too weakly or not at all. In rev-vdW-DF2, 7 differences between them of over 0.2 eV (0.61 on average) were 25% off, and 100% had the right sign. So rev-vdW-DF2 missed our pass mark (0.2 eV and 25%, with differences under 50% off and 85% right in sign). Trends between faces are barely tested. No measured case had a halogen, a precursor or a large ligand, or was on Mo or a compound.", "A random 75 early fragments were searched again, about three times as hard and from another seed. In rev-vdW-DF2 that found a state over 0.1 eV lower (3% of a mean formation energy) in 6 of them, by at most 0.8 eV. The larger ones among them had had about 50 to 65 starts on PET-MAD, where later ones have 112."], "first_starts_that_became_something_else_on_PET-MAD": {"CCHCHCHCCO* + H*": 3, "cyclo[C(CHO)CCHCHCH]*": 2, "CCCHCHCCHO* + H*": 2, "CCHCHCCCHO* + H*": 1, "others": 3}, "formation_energy_eV": {"reaction": "6 CH4(g) + H2O(g) → CCHCHCHCCHO* + 11 H2(g)", "rev-vdW-DF2": 4.56, "r²SCAN+rVV10": 5.2, "optB88-vdW": 4.65, "RPBE": 7.02, "range": "2.46 eV, 46% of their mean size (0.64 eV without RPBE)", "signs": "agree"}, "in_rev-vdW-DF2": {"bonded": "C to 4 Mo; C to 1 Mo (×2); H to 1 Mo; C to 2 Mo (×3); O to 1 Mo", "bonds_to_the_slab_Å": {"C1–Mo(s)": [2.12, 2.17, 2.26, 2.27], "C2–Mo(s)": [2.42], "H3–Mo(s)": [2.17], "C4–Mo(s)": [2.28], "C6–Mo(s)": [2.5, 2.57], "C8–Mo(s)": [2.18, 2.21], "C9–Mo(s)": [2.43, 2.65], "O11–Mo(s)": [1.99]}, "own_bonds_Å": {"C1–C2": 1.44, "C2–C4": 1.43, "C4–C6": 1.43, "C6–C8": 1.45, "C8–C9": 1.43, "C9–O11": 1.34}, "bader_charge_e": -2.35, "bader_charges_e": {"C1": -0.88, "C2": -0.19, "C4": -0.16, "C6": -0.18, "C8": -0.43, "C9": 0.46, "O11": -1.08}, "work_function_eV": {"clean": 4.27, "with_it": 4.26}, "d_band_centre_of_the_bonded_atoms_when_clean_eV": -0.15, "largest_move_of_a_slab_atom_Å": 0.21, "wavenumbers_cm-1": "127 147 194 236 274 279 308 334 361 442 470 491 548 609 663 718 775 812 861 939 1010 1087 1146 1196 1227 1324 1336 1375 1401 2566 2942 3009 3033", "poses_and_their_eV_above_it_on_the_structures_mesh": [["C to 4 Mo; C to 1 Mo (×2); H to 1 Mo; C to 2 Mo (×3); O to 1 Mo", 0.0], ["C to 4 Mo; C to 1 Mo; C to 2 Mo (×2); C to 3 Mo (×2); H to 1 Mo; O to 2 Mo", 0.06], ["C to 4 Mo; C to 1 Mo (×2); C to 2 Mo; O to 1 Mo", 0.16], ["C to 4 Mo; C to 1 Mo (×3); C to 2 Mo (×2); O to 2 Mo", 0.18], ["C to 4 Mo; C to 1 Mo (×2); C to 2 Mo (×3); O to 2 Mo", 0.2]], "structure_Å": "C1 0.00 0.00 0.53; C2 -1.14 -0.36 1.33; H3 -1.77 0.45 1.82; C4 -1.41 -1.63 1.93; H5 -2.21 -1.69 2.67; C6 -0.51 -2.75 1.81; H7 -0.81 -3.65 2.36; C8 0.88 -2.65 1.44; C9 1.65 -3.85 1.59; H10 2.74 -3.76 1.56; O11 1.17 -5.03 2.02; Mo(s) -0.62 -0.76 -1.52; Mo(s) 1.14 1.32 -0.67; Mo(s) -1.47 1.64 0.03; Mo(s) 1.80 -1.15 0.14; Mo(s) -2.32 -2.61 0.08; Mo(s) 0.25 -3.26 -0.59; Mo(s) 1.06 -5.73 0.16"}, "run_times": ["a search for a fragment's poses with the learned potential PET-MAD (95 atoms): 568 s on 16 vCPUs (AMD EPYC).", "relaxations with a learned potential, and not DFT (95 atoms): 19 s on one shared H100.", "rev-vdW-DF2 relaxation of a slab, 6 runs (84 to 95 atoms): 71 to 500 s each on 16 vCPUs (AMD EPYC, Intel Xeon).", "rev-vdW-DF2 single point on a slab, with a search for lower electronic states, 4 runs (84 to 95 atoms): 73 to 1,315 s each on 16 vCPUs (AMD EPYC, Intel Xeon).", "r²SCAN+rVV10 single point on a slab, with a search for lower electronic states, 2 runs (84 to 95 atoms): 220 to 226 s each on 16 vCPUs (AMD EPYC).", "optB88-vdW single point on a slab, with a search for lower electronic states, 2 runs (84 to 95 atoms): 70 to 85 s each on 16 vCPUs (AMD EPYC).", "RPBE single point on a slab, with a search for lower electronic states, 2 runs (84 to 95 atoms): 79 to 80 s each on 16 vCPUs (AMD EPYC).", "rev-vdW-DF2 force constants of an adsorbate by finite differences in the DFT code, 2 runs (95 atoms): 877 to 1,164 s each on 16 vCPUs (AMD EPYC)."]}